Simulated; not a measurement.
{"material": "amorphous SiO₂/largely crystalline HfO₂ with an oxide layer of 75% Dy and 25% Cs", "family": "dipole layers between amorphous silica and largely crystalline hafnia", "design": {"dopant": "Dy", "codopant": "Cs", "share": 25}, "added_cations_1e14_per_cm2": {"Cs": 1.81, "Dy": 5.44}, "method": "Learned potentials made this structure. NEP89 quenched the two films, and PET-MAD relaxed them, and then, with every mass set to 25 u, melted the middle of the stack at 5000 K, held it at 3200 K for 4.5 ps, cooled it to 1400 K in 9 ps and then to 100 K, and relaxed it. r²SCAN in our DFT code at 500 eV (PAW, Γ point, dipole correction) then relaxed it for up to 12 steps, towards 0.12 eV/Å. Atoms tagged 0 stayed where the potentials put them, and those tagged 2 moved as one body. The undoped stacks' and crystalline oxides' values were calculated beforehand in our DFT code, with the same PAW files. A threshold shift is the vacuum step of a blank, which is the same stack with a layer of HfO₂, less this stack's. The learned potential is poor for open 4f shells, so it melted Y in place of Dy, and only the DFT relaxation tells the two apart. There Dy is trivalent, with its 4f electrons held in the core, so their levels are left out of the gap.", "check_against_measurements": "This method missed its check: for six elements, differences between mean shifts were 0.32 V off, where 0.25 was allowed and predicting no change gives 0.44. That supports a large change's direction, and not its size. The other quantities are unchecked. No measured shift was compared for Cs. Measured with Dy alone, in other stacks: about −0.25 V from a 1 nm cap, of which an unknown share reached the interface (Van Elshocht et al., Journal of Vacuum Science and Technology B 27, 209, 2009).", "limits": "There is no silicon channel, gate metal or fixed charge, and the layer was put at the interface by hand. The potentials have no explicit long-range electrostatics. PET-MAD's energies favour large dipoles more than r²SCAN's do, so it probably exaggerates differences between layers. The slab's free faces can set its gap. The melt's height is fixed by an assumed volume for each oxide, which the added thickness mostly repeats.", "note": "This is one small glass. Its step scatters from glass to glass by 0.6 to 1.2 V, depending on the layer, so only the mean of many is a prediction. A state's shares are as our DFT code divides it among the atoms, and another division would give other shares.", "caution": "Some of these results are doubtful; see the notes after them.", "zero_of_the_shifts": "The blank only adds HfO₂ to HfO₂, which should shift nothing, yet its vacuum step lies 0.26 ± 0.05 V from that of the stack with no layer, for an unknown cause. So the zero of these shifts is unsure by about that much, and those from the blank were mostly more negative than the measured ones.", "threshold_shift_of_all_cells_V": {"mean": -0.76, "standard_error": 0.079, "cells": 125, "mean_from_the_stack_with_no_layer": -0.489}, "r2SCAN": {"vacuum_step_hafnia_less_silica_eV": -1.231, "slab_gap_eV": 4.002, "highest_filled_state_shares": {"O": 0.96, "Si": 0.0, "Hf": 0.03, "Cs": 0.0, "Dy": 0.01}, "lowest_empty_state_shares": {"O": 0.4, "Si": 0.0, "Hf": 0.59, "Cs": 0.0, "Dy": 0.01}, "threshold_shift_V": -0.294, "largest_force_left_eV_per_angstrom": 0.071, "dopants": {"Cs": {"effective_coordination_number": 5.86, "oxygen_bond_angstrom": 3.2, "share_of_its_oxygens_on_Si": 0.36, "share_of_its_oxygens_on_Hf": 0.73}, "Dy": {"effective_coordination_number": 5.28, "oxygen_bond_angstrom": 2.25, "share_of_its_oxygens_on_Si": 0.2, "share_of_its_oxygens_on_Hf": 0.8}}, "Si_O_Si_bridges": 45, "oxygens_on_one_Si": 6, "O_O_bonds": 0}, "structure_from_the_learned_potentials": {"cell_angstrom": [10.5, 10.5, 30.0], "elements": "O Si Si O O O Si O O O O Si O Si Si O Si Si O O O Si Si O O O O O O O O O Si O O O Si Si O O O Si O O O O Si O Si O Si O O O O Si O O Si Si O O Si Si O O Si O Si O O O Hf O O Hf O O Hf O O O Hf Hf Hf O O Hf O O Hf O O Hf O O O Hf O O O O O O Hf Hf O O O O O O O O O O O Hf Hf O O O O O O Hf Hf O O Hf O O Hf Hf Hf O O O O Hf O Hf Hf Hf Cs O O Dy O Cs O Dy Dy Dy Dy O Dy O O O O O", "tags": "110111100111101011111011101101111001010000000011000001100111110010010000122122112221122122111222111111122111211212221221112122122211222221111221111111111111111111", "positions_angstrom": [[1.468, 2.497, 9.836], [1.877, 8.165, 9.579], [0.545, 3.571, 9.047], [1.317, 2.135, 12.623], [10.398, 4.423, 10.265], [8.087, 2.536, 12.117], [4.87, 2.769, 11.797], [4.433, 6.752, 5.46], [5.133, 9.379, 5.956], [7.971, 9.194, 10.272], [4.863, 5.493, 9.699], [9.618, 5.609, 11.016], [2.07, 0.253, 19.09], [8.955, 9.348, 7.097], [7.727, 8.997, 11.872], [5.259, 4.156, 5.516], [0.15, 8.022, 12.102], [5.198, 8.432, 13.309], [1.05, 8.716, 13.205], [7.248, 4.127, 10.003], [8.456, 5.083, 12.038], [8.358, 6.497, 8.35], [3.868, 9.963, 11.093], [5.909, 3.993, 12.176], [5.28, 2.195, 10.294], [4.256, 7.725, 7.898], [8.959, 6.547, 9.864], [0.178, 6.372, 11.996], [6.817, 6.023, 8.274], [4.916, 1.779, 13.046], [9.08, 8.312, 12.42], [7.581, 10.486, 12.528], [5.881, 0.863, 9.561], [9.848, 2.943, 8.073], [9.446, 10.3, 8.311], [6.449, 8.104, 12.318], [4.066, 5.213, 5.894], [2.172, 2.216, 11.289], [5.896, 3.523, 7.926], [5.955, 1.586, 6.001], [10.474, 4.151, 5.783], [6.244, 3.152, 6.38], [1.408, 8.662, 8.134], [2.59, 8.597, 5.893], [10.284, 9.016, 6.171], [8.441, 7.936, 7.671], [7.422, 3.913, 11.601], [9.572, 0.664, 10.978], [6.064, 0.06, 6.615], [7.864, 3.404, 6.194], [1.165, 8.214, 6.601], [2.559, 4.74, 5.447], [1.379, 4.453, 7.95], [7.474, 1.099, 9.47], [2.896, 0.74, 11.217], [1.242, 4.994, 6.398], [0.971, 6.608, 6.43], [2.469, 6.633, 9.471], [8.783, 1.1, 12.38], [8.695, 0.06, 9.723], [5.369, 10.218, 10.582], [3.361, 3.337, 11.532], [9.262, 3.897, 6.858], [3.867, 6.323, 8.687], [3.154, 8.991, 10.062], [5.434, 0.229, 8.114], [4.122, 8.143, 6.299], [0.642, 8.416, 10.59], [6.134, 4.733, 8.988], [9.126, 5.378, 7.5], [7.634, 10.082, 6.457], [3.843, 5.244, 7.493], [2.469, 0.604, 17.03], [5.598, 7.666, 22.737], [5.597, 10.389, 22.543], [0.184, 4.05, 18.034], [9.098, 7.665, 22.735], [7.35, 5.179, 24.498], [8.968, 7.592, 19.602], [7.342, 1.197, 20.888], [9.1, 10.389, 22.544], [0.347, 2.739, 24.548], [9.098, 3.886, 24.125], [9.034, 4.708, 20.499], [7.154, 2.389, 19.136], [3.847, 5.18, 24.498], [9.096, 2.415, 22.735], [4.078, 8.367, 15.822], [3.847, 7.988, 24.55], [7.347, 2.738, 24.553], [9.112, 0.156, 20.328], [10.364, 9.04, 20.174], [7.724, 6.384, 20.775], [9.099, 9.136, 24.127], [0.348, 7.988, 24.55], [0.349, 10.43, 24.5], [5.711, 3.618, 18.498], [1.938, 5.625, 20.28], [9.922, 3.612, 16.281], [3.718, 6.577, 16.763], [7.142, 3.82, 20.637], [5.904, 0.742, 18.729], [0.307, 1.122, 20.954], [0.347, 5.18, 24.498], [2.098, 3.886, 24.125], [3.999, 7.57, 18.588], [3.832, 6.293, 20.941], [8.594, 8.131, 17.782], [7.348, 10.428, 24.5], [3.993, 1.17, 20.944], [2.092, 7.586, 19.516], [9.1, 5.139, 22.541], [3.523, 3.993, 19.928], [2.099, 10.388, 22.543], [5.598, 5.14, 22.542], [5.598, 2.415, 22.738], [8.697, 0.796, 18.465], [5.598, 3.886, 24.125], [7.347, 6.551, 23.024], [9.472, 5.719, 18.766], [0.597, 3.952, 20.265], [5.443, 6.234, 18.896], [2.098, 2.414, 22.735], [7.556, 9.213, 20.029], [3.848, 2.739, 24.551], [3.848, 1.299, 23.026], [5.379, 4.912, 20.307], [7.348, 7.987, 24.552], [2.097, 5.139, 22.542], [2.098, 9.135, 24.126], [0.146, 6.414, 20.956], [4.098, 9.036, 20.118], [0.347, 6.55, 23.024], [5.599, 9.136, 24.127], [0.346, 1.3, 23.025], [2.098, 7.666, 22.734], [3.848, 10.43, 24.501], [1.832, 5.24, 18.257], [5.412, 8.569, 17.312], [1.934, 9.358, 20.407], [3.905, 2.013, 16.512], [7.347, 1.3, 23.027], [3.847, 6.551, 23.024], [5.506, 10.383, 20.453], [2.251, 5.139, 13.814], [4.424, 7.234, 14.056], [8.978, 3.249, 18.966], [7.236, 9.78, 17.576], [4.035, 9.281, 12.535], [7.479, 5.917, 16.244], [3.257, 10.303, 15.143], [5.26, 0.981, 14.979], [2.092, 2.222, 20.192], [1.419, 0.263, 13.808], [9.334, 1.597, 15.906], [0.817, 0.652, 15.941], [3.65, 3.971, 17.655], [2.915, 9.093, 17.34], [9.648, 1.035, 13.735], [7.246, 0.951, 16.008], [1.742, 2.608, 17.978], [5.682, 9.298, 14.623]]}, "structure_after_r2SCAN": {"cell_angstrom": [10.5, 10.5, 30.0], "elements": "O Si Si O O O Si O O O O Si O Si Si O Si Si O O O Si Si O O O O O O O O O Si O O O Si Si O O O Si O O O O Si O Si O Si O O O O Si O O Si Si O O Si Si O O Si O Si O O O Hf O O Hf O O Hf O O O Hf Hf Hf O O Hf O O Hf O O Hf O O O Hf O O O O O O Hf Hf O O O O O O O O O O O Hf Hf O O O O O O Hf Hf O O Hf O O Hf Hf Hf O O O O Hf O Hf Hf Hf Cs O O Dy O Cs O Dy Dy Dy Dy O Dy O O O O O", "tags": "110111100111101011111011101101111001010000000011000001100111110010010000122122112221122122111222111111122111211212221221112122122211222221111221111111111111111111", "positions_angstrom": [[1.456, 2.469, 9.8], [1.88, 8.166, 9.576], [0.545, 3.571, 9.047], [1.256, 2.159, 12.583], [10.393, 4.402, 10.272], [8.005, 2.51, 12.1], [4.828, 2.802, 11.738], [4.433, 6.752, 5.46], [5.133, 9.379, 5.956], [7.919, 9.189, 10.209], [4.864, 5.495, 9.698], [9.593, 5.583, 11.008], [1.794, 0.094, 18.863], [8.955, 9.348, 7.097], [7.68, 8.973, 11.808], [5.259, 4.156, 5.516], [0.12, 8.0, 12.067], [5.165, 8.342, 13.244], [1.013, 8.67, 13.182], [7.249, 4.118, 9.989], [8.439, 5.052, 12.032], [8.358, 6.497, 8.35], [3.85, 9.975, 11.082], [5.866, 4.021, 12.136], [5.249, 2.234, 10.239], [4.256, 7.725, 7.898], [8.947, 6.537, 9.865], [0.143, 6.359, 11.977], [6.817, 6.023, 8.274], [4.861, 1.785, 12.958], [9.053, 8.327, 12.35], [7.493, 10.455, 12.466], [5.862, 0.888, 9.548], [9.848, 2.943, 8.073], [9.446, 10.3, 8.311], [6.426, 8.051, 12.254], [4.066, 5.213, 5.894], [2.135, 2.21, 11.267], [5.896, 3.523, 7.926], [5.955, 1.586, 6.001], [10.474, 4.151, 5.783], [6.244, 3.152, 6.38], [1.408, 8.662, 8.134], [2.59, 8.597, 5.893], [10.284, 9.016, 6.171], [8.441, 7.936, 7.671], [7.387, 3.904, 11.587], [9.519, 0.648, 10.968], [6.064, 0.06, 6.615], [7.864, 3.404, 6.194], [1.165, 8.214, 6.601], [2.559, 4.74, 5.447], [1.379, 4.453, 7.95], [7.456, 1.118, 9.449], [2.846, 0.729, 11.218], [1.242, 4.994, 6.398], [0.971, 6.608, 6.43], [2.474, 6.636, 9.476], [8.69, 1.071, 12.348], [8.66, 0.06, 9.699], [5.346, 10.262, 10.58], [3.314, 3.347, 11.476], [9.262, 3.897, 6.858], [3.867, 6.323, 8.687], [3.149, 9.008, 10.04], [5.434, 0.229, 8.114], [4.122, 8.143, 6.299], [0.635, 8.408, 10.57], [6.134, 4.733, 8.988], [9.126, 5.378, 7.5], [7.634, 10.082, 6.457], [3.843, 5.244, 7.493], [2.274, 0.453, 16.862], [5.3, 7.48, 22.451], [5.299, 10.203, 22.258], [-0.089, 3.921, 17.795], [8.799, 7.479, 22.45], [7.051, 4.993, 24.212], [8.664, 7.41, 19.343], [7.048, 1.012, 20.6], [8.802, 10.203, 22.258], [0.049, 2.552, 24.262], [8.799, 3.7, 23.839], [8.726, 4.505, 20.23], [6.862, 2.202, 18.84], [3.548, 4.994, 24.213], [8.798, 2.229, 22.45], [3.87, 8.22, 15.664], [3.549, 7.802, 24.265], [7.049, 2.552, 24.268], [8.829, -0.024, 20.055], [10.059, 8.867, 19.889], [7.402, 6.184, 20.506], [8.801, 8.949, 23.841], [0.05, 7.802, 24.264], [0.05, 10.244, 24.215], [5.407, 3.428, 18.249], [1.638, 5.468, 20.03], [9.678, 3.461, 16.052], [3.457, 6.416, 16.529], [6.853, 3.614, 20.352], [5.623, 0.55, 18.445], [0.011, 0.949, 20.672], [0.048, 4.994, 24.213], [1.8, 3.699, 23.839], [3.688, 7.38, 18.406], [3.554, 6.147, 20.637], [8.31, 7.926, 17.52], [7.049, 10.242, 24.215], [3.714, 1.007, 20.664], [1.768, 7.427, 19.296], [8.801, 4.953, 22.255], [3.218, 3.848, 19.67], [1.8, 10.202, 22.258], [5.3, 4.954, 22.257], [5.3, 2.229, 22.452], [8.462, 0.579, 18.18], [5.3, 3.7, 23.84], [7.049, 6.365, 22.739], [9.148, 5.524, 18.508], [0.292, 3.792, 19.991], [5.145, 6.011, 18.606], [1.8, 2.228, 22.45], [7.253, 9.033, 19.743], [3.55, 2.553, 24.266], [3.549, 1.113, 22.741], [5.105, 4.726, 20.035], [7.05, 7.801, 24.267], [1.799, 4.953, 22.256], [1.8, 8.949, 23.84], [-0.174, 6.241, 20.675], [3.779, 8.875, 19.892], [0.049, 6.364, 22.738], [5.3, 8.95, 23.841], [0.048, 1.114, 22.74], [1.799, 7.48, 22.448], [3.549, 10.243, 24.216], [1.546, 5.116, 18.013], [5.14, 8.384, 17.212], [1.627, 9.194, 20.174], [3.662, 1.922, 16.308], [7.049, 1.114, 22.741], [3.549, 6.365, 22.739], [5.221, 10.193, 20.167], [2.115, 5.06, 13.763], [4.362, 7.11, 13.886], [8.702, 3.037, 18.678], [6.965, 9.584, 17.29], [4.043, 9.266, 12.501], [7.068, 5.65, 16.125], [3.102, 10.191, 15.009], [5.059, 0.894, 14.858], [1.814, 2.065, 19.937], [1.277, 0.243, 13.714], [9.138, 1.418, 15.871], [0.63, 0.479, 15.809], [3.373, 3.86, 17.407], [2.67, 8.909, 17.148], [9.554, 0.96, 13.69], [7.012, 0.892, 15.867], [1.49, 2.472, 17.747], [5.586, 9.166, 14.608]]}, "notes_on_the_results": {"known_limit": "Where our DFT code holds a lanthanide's 4f shell in the core, it uses pslibrary's PAW files with an added f projector. That projector was set by agreement with VASP, so a repeat in VASP isn't wholly independent. "}, "run_times": ["melt and quench of 2 cells with the learned potential PET-MAD, 64 runs (162 atoms): 1,912 to 5,877 s each on 4 vCPUs (AMD EPYC, Intel Xeon).", "r²SCAN relaxation in our DFT code, 126 runs (162 atoms): 134 to 1,678 s each on 16 vCPUs (AMD EPYC, Intel Xeon).", "HSE06 single point in our DFT code, 4 runs (162 atoms): 499 to 772 s each on 16 vCPUs (AMD EPYC)."]}